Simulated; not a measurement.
{"formula": "Mg2Si", "space_group": "Fm-3m", "property": "the optical frequencies, with the atoms that move in each", "method": {"name": "lattice dynamics at Γ, starting from the crystal as relaxed in SCAN", "program": "VASP 6.6.1", "run_in": "SCAN", "as_run": ["VASP calculated the vibrations at Γ from displacements in SCAN, for the relaxed crystal."], "in_general": "The harmonic frequencies at the zone centre of the primitive cell are calculated in the ground state's own method and magnetic order, for a metal or an insulator. They leave out the longitudinal shift, anharmonicity and the rest of the zone, so they can't show that a crystal is stable. Against 15 or more crystals' measurements, r²SCAN's and HSE06's highest frequency was typically 2 or 3% off, more if soft. Our DFT code gives the force constants, or VASP the forces on displaced atoms, from which our own scripts take them. The scripts impose the crystal's symmetry and the acoustic sum rule, and find the modes."}, "notes": ["VASP calculated the vibrations at Γ from displacements in SCAN, for the relaxed crystal."], "structure": {"cell": {"a": 6.314}, "sites": [["Mg", "8c", 0.25, 0.25, 0.25], ["Si", "4a", 0, 0, 0]], "relaxed_in": "SCAN", "starting_structure": "a measured one from the Crystallography Open Database"}, "values": {"lowest_optical_vibration_at_Γ_in_cm⁻¹": 267, "highest_vibration_at_Γ_without_the_longitudinal_shift_in_cm⁻¹": 289}, "notes_on_the_results": {"notes": ["Optical vibrations at Γ in cm⁻¹, each with the element that has the largest share of its kinetic energy: 267 (×3, 100% Mg), 289 (×3, 63% Si). In a polar crystal these are the transverse frequencies.", "Each element's frequency in cm⁻¹, if one of its atoms moved in every primitive cell, all in step, with the other atoms held, as a root mean square over sites and directions: Mg 226 and Si 230. The root mean square of all the frequencies at Γ, with the three acoustic ones as zero, is 227 cm⁻¹."]}, "run_times": {"this_calculation": ["VASP, SCAN forces in one displaced cell for Γ phonons, 4 runs (3 atoms, 6×6×6 k-mesh): 13 to 22 s each on 16 vCPUs (AMD EPYC), summing to 70 s."]}}